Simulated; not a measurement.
{"series": "Al adatoms on bare faces of compounds and semiconductors", "what_changes": "the substrate", "about": "These values are gathered from the members' own records, and the series may have further members that aren't given here. A pair of members is compared in the methods that have both. The methods disagree on it if two put it in opposite orders, each by more than any stated margin, and it's otherwise too close to tell if one is within that margin. Signs are counted likewise. A percentage is null where the mean size is within the margin. Agreement between methods doesn't show that they're right.", "quantities": [{"quantity": "barrier for hopping, in the easiest direction, in eV"}, {"quantity": "adsorption energy, in eV", "methods_and_checks": ["Plane-wave PAW in the DFT code. Sites and paths were searched on a learned potential that was corrected to each member's first method, and were converged in every semilocal one, while any hybrid's values are single points. An adsorption energy is from the clean slab and the free atom, and is negative where the atom binds. Against 26 measured adsorption energies of metal atoms, nearly all on metals, r²SCAN+rVV10's median error is 26% (0.53 eV; always guessing the measured median gives 15%), and it binds too strongly in 21. That misses our mark of 10%."], "members": [{"member": "bare CoSi₂(111), ending in a Si–Co–Si trilayer", "r²SCAN+rVV10": -4.769, "rev-vdW-DF2": -4.044, "RPBE": -3.814}, {"member": "bare GaAs(110)", "r²SCAN+rVV10": -2.302, "rev-vdW-DF2": -2.161, "PBEsol": -2.522, "HSE06+D3(BJ)": -2.298}, {"member": "bare GaN(10-10)", "note": "Its own record lists a doubt, and the adatom is only metastable on the surface. A rearranged structure has an adsorption energy of -4.78 eV in r²SCAN+rVV10.", "r²SCAN+rVV10": -3.089, "rev-vdW-DF2": -2.898, "PBEsol": -2.955, "HSE06+D3(BJ)": -3.039}, {"member": "bare Ge(100), with buckled dimers (p(2×2))", "note": "Its own record lists a doubt.", "r²SCAN+rVV10": -3.102, "rev-vdW-DF2": -2.832, "PBEsol": -3.203, "HSE06+D3(BJ)": -2.821}, {"member": "bare InAs(110)", "note": "Its own record lists a doubt, and the adatom is only metastable on the surface. A rearranged structure has an adsorption energy of -3.22 eV in r²SCAN+rVV10.", "r²SCAN+rVV10": -2.358, "rev-vdW-DF2": -2.271, "PBEsol": -2.627, "HSE06+D3(BJ)": -2.357}, {"member": "bare MgO(100)", "r²SCAN+rVV10": -1.474, "rev-vdW-DF2": -1.242, "PBEsol": -1.405, "HSE06+D3(BJ)": -1.515}, {"member": "bare NiAl(110)", "r²SCAN+rVV10": -3.464, "rev-vdW-DF2": -3.139, "RPBE": -2.785}, {"member": "bare NiSi(010), in the setting Pnma, whose b is the shortest axis", "note": "Its own record lists a doubt.", "r²SCAN+rVV10": -4.513, "rev-vdW-DF2": -4.076, "RPBE": -3.8}, {"member": "bare RuAl(110)", "note": "Its own record lists a doubt.", "rev-vdW-DF2": -4.212, "r²SCAN+rVV10": -4.535, "RPBE": -3.769}, {"member": "bare RuO₂(110)", "rev-vdW-DF2": -4.47, "r²SCAN+rVV10": -4.953, "RPBE": -3.92}, {"member": "bare TaC(100)", "r²SCAN+rVV10": -3.293, "rev-vdW-DF2": -3.042, "RPBE": -2.618}, {"member": "bare TiC(100)", "r²SCAN+rVV10": -2.902, "rev-vdW-DF2": -2.8, "RPBE": -2.33}, {"member": "bare TiN(100)", "note": "Its own record lists a doubt.", "r²SCAN+rVV10": -2.846, "rev-vdW-DF2": -2.61, "RPBE": -2.097}, {"member": "bare TiN(111), ending in Ti", "note": "Its own record lists a doubt.", "rev-vdW-DF2": -3.577, "r²SCAN+rVV10": -3.814, "RPBE": -3.227}, {"member": "bare WC(0001), ending in W", "r²SCAN+rVV10": -3.461, "rev-vdW-DF2": -3.194, "RPBE": -2.798}, {"member": "bare ZrN(100)", "note": "Its own record lists a doubt.", "r²SCAN+rVV10": -3.523, "rev-vdW-DF2": -3.096, "RPBE": -2.688}, {"member": "bare anatase TiO₂(101)", "note": "Its own record lists a doubt, and the adatom is only metastable on the surface. A rearranged structure has an adsorption energy of -5.64 eV in r²SCAN+rVV10.", "r²SCAN+rVV10": -4.545, "rev-vdW-DF2": -4.276, "PBEsol": -4.698, "HSE06+D3(BJ)": -3.748}, {"member": "bare cubic TaN(100), distorted", "note": "Its own record lists a doubt.", "rev-vdW-DF2": -3.084, "r²SCAN+rVV10": -3.381, "RPBE": -2.624}, {"member": "bare monoclinic HfO₂(-111)", "r²SCAN+rVV10": -2.528, "rev-vdW-DF2": -2.214, "PBEsol": -2.489, "HSE06+D3(BJ)": -2.511}, {"member": "bare monoclinic ZrO₂(-111)", "r²SCAN+rVV10": -2.58, "rev-vdW-DF2": -2.328, "PBEsol": -2.599, "HSE06+D3(BJ)": -2.607}, {"member": "bare rutile TiO₂(110)", "note": "Its own record lists a doubt, and the adatom is only metastable on the surface. A rearranged structure has an adsorption energy of -5.32 eV in r²SCAN+rVV10.", "r²SCAN+rVV10": -4.056, "rev-vdW-DF2": -3.774, "PBEsol": -4.013, "HSE06+D3(BJ)": -3.383}, {"member": "bare tetragonal W₂N(001), of the β-Mo₂N type", "note": "Its own record lists a doubt.", "rev-vdW-DF2": -4.098, "r²SCAN+rVV10": -4.506, "RPBE": -3.631}, {"member": "bare α-Al₂O₃(0001)", "r²SCAN+rVV10": -2.888, "rev-vdW-DF2": -2.624, "PBEsol": -2.739, "HSE06+D3(BJ)": -2.714}, {"member": "bare α-quartz SiO₂(0001), closed by siloxane bridges", "note": "Its own record lists a doubt.", "r²SCAN+rVV10": -0.234, "rev-vdW-DF2": -0.25, "PBEsol": -0.166, "HSE06+D3(BJ)": -0.399}, {"member": "bare β-Mo₂N(001)", "note": "Its own record lists a doubt.", "rev-vdW-DF2": -3.769, "r²SCAN+rVV10": -4.065, "RPBE": -3.22}, {"member": "bare β-Si₃N₄(0001)", "note": "Its own record lists a doubt.", "r²SCAN+rVV10": -5.184, "rev-vdW-DF2": -4.49, "PBEsol": -4.875, "HSE06+D3(BJ)": -5.096}, {"member": "bare θ-TaN(0001), ending in Ta", "note": "Its own record lists a doubt.", "rev-vdW-DF2": -3.728, "r²SCAN+rVV10": -4.177, "RPBE": -3.454}], "agreement": {"margin": 0.02, "all methods": {"on_each_member's_sign": {"agree": 27, "disagree": 0}, "on_each_pair's_order": {"agree": 328, "disagree": 14, "too_close_to_tell": 9}}, "rev-vdW-DF2 against r²SCAN+rVV10": {"on_each_member's_sign": {"agree": 27, "disagree": 0}, "on_each_pair's_order": {"agree": 333, "disagree": 9, "too_close_to_tell": 9}, "mean_difference": 0.305, "mean_absolute_difference_as_percent_of_the_mean_size": 8.9, "mean_absolute_difference_in_changes_between_members_as_percent_of_their_mean_size": 13.8}, "RPBE against r²SCAN+rVV10": {"on_each_member's_sign": {"agree": 15, "disagree": 0}, "on_each_pair's_order": {"agree": 97, "disagree": 3, "too_close_to_tell": 5}, "mean_difference": 0.762, "mean_absolute_difference_as_percent_of_the_mean_size": 19.6, "mean_absolute_difference_in_changes_between_members_as_percent_of_their_mean_size": 18.6}, "PBEsol against r²SCAN+rVV10": {"on_each_member's_sign": {"agree": 12, "disagree": 0}, "on_each_pair's_order": {"agree": 62, "disagree": 3, "too_close_to_tell": 1}, "mean_difference": 0.00408, "mean_absolute_difference_as_percent_of_the_mean_size": 4.6, "mean_absolute_difference_in_changes_between_members_as_percent_of_their_mean_size": 12.8}, "HSE06+D3(BJ) against r²SCAN+rVV10": {"on_each_member's_sign": {"agree": 12, "disagree": 0}, "on_each_pair's_order": {"agree": 65, "disagree": 0, "too_close_to_tell": 1}, "mean_difference": 0.154, "mean_absolute_difference_as_percent_of_the_mean_size": 6.8, "mean_absolute_difference_in_changes_between_members_as_percent_of_their_mean_size": 20.3}}}, {"quantity": "barrier for hopping, in any other direction, in eV"}]}